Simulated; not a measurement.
{"formula": "SrZnNi2F8", "space_group": "Cmmm", "property": "relaxed structure and formation energy", "method": {"name": "r²SCAN+U (U = 2.4 eV on Ni)", "program": "dft", "known_error": "On oxides and halides with a U in our tests, it missed measured formation enthalpies by 0.03 eV per atom and volumes by 1% on average. Its competing phases and elements may have used one too. Put on one zero, their energies agreed within 0.13 meV per atom in nine of ten, but about one magnetic run in fifty ended in another state."}, "notes": ["A learned potential took the relaxation's first steps, and DFT finished it. No distortion of lower symmetry was looked for, except any that an order of spins or orbitals brings, so the crystal may be unstable against one.", "The hull is built from a list of measured and predicted phases of these elements, in the same method. Most of those were relaxed by a learned potential and then loosely by DFT, which in a few left the potential's cell as it was.", "The energies of the metals with a U, and of O₂, F₂ and Cl₂, each have a shift that is fitted to measured formation enthalpies.", "In our tests on fluorides of Cr and Co, the method favoured the metal's higher valence by about 0.2 eV per metal atom, which bears on the energy above the hull.", "A label such as F1 counts that element's sites, in the structure's order.", "The formation energy is relative to fcc Sr (ferromagnetic in r²SCAN, unlike the real metal; the moments lower that metal by about 8 meV per Sr atom), hcp Zn, Ni's fitted energy and F₂'s fitted energy.", "Our list of phases has no other structure of this formula, so none was compared.", "Its gap is called direct or indirect in the zone of the magnetic cell, which is twice as large as the crystal's primitive cell and folds its bands.", "In our tests on five chlorides and bromides, the gap in r²SCAN with a U was up to 1.5 eV too narrow. We have tested no fluoride, whose gap may be several eV too narrow.", "r²SCAN+U can choose the wrong magnetic order, or give one to a crystal that really has none."], "values": {"formation_energy_eV_per_atom": -2.782, "energy_above_hull_meV_per_atom": 87, "band_gap_eV": 5.08, "gap_is_direct": false, "least_direct_gap_eV": 5.1, "density_g_per_cm3": 4.47, "volume_Å3_per_atom": 13.06, "magnetic_order": "antiferromagnetic", "kind_of_order_is_decided_in_this_method": true, "net_moment_μB_per_formula_unit": 0.0, "dimensions_of_bonding": 3, "is_polar": false, "nearest_neighbours_Å": {"Ni–F": 1.98, "Zn–F": 2.0, "Sr–F": 2.34}, "neighbours": {"Sr": "6 F (2 at 2.34 and 4 at 2.35 Å) [SrF₆ octahedron, angles 75 to 105°]", "Zn": "6 F (4 at 2.00 and 2 at 2.15 Å) [ZnF₆ octahedron]", "Ni": "6 F (2 at 1.98, 2 at 2.06 and 2 at 2.10 Å) [NiF₆ octahedron, angles 69 to 104°]", "F1": "2 Ni at 2.10 Å (111° apart) and 1 Sr at 2.34 Å", "F2": "2 Ni at 2.06 Å and 1 Zn at 2.15 Å", "F3": "1 Ni at 1.98 Å, 1 Zn at 2.00 Å (Ni–F–Zn 139°) and 1 Sr at 2.35 Å"}, "shortest_distances_of_other_pairs_Å": {"Ni–Ni": 3.08, "Sr–Zn": 3.27, "Zn–Ni": 3.73, "Sr–Ni": 3.82}, "lowest_mixture_of_other_formulas": [{"formula": "NiF2", "space_group": "P4_2/mnm", "share_of_atoms": 0.5, "formation_energy_eV_per_atom": -2.309, "structure_is_from": "the Materials Project"}, {"formula": "SrF2", "space_group": "Fm-3m", "share_of_atoms": 0.25, "formation_energy_eV_per_atom": -4.254, "structure_is_from": "the Materials Project"}, {"formula": "ZnF2", "space_group": "P4_2/mnm", "share_of_atoms": 0.25, "formation_energy_eV_per_atom": -2.605, "structure_is_from": "the Materials Project"}], "energy_above_that_mixture_meV_per_atom": 87}, "structure": {"cell": {"a": 6.806, "b": 7.045, "c": 6.538}, "sites": [["Sr", "2a", 0, 0, 0], ["Zn", "2d", 0, 0, 0.5], ["Ni", "4l", 0, 0.5, 0.2647], ["F", "4i", 0, 0.332, 0], ["F", "4j", 0, 0.3057, 0.5], ["F", "8o", 0.21, 0, 0.2851]], "relaxed_in": "r²SCAN+U (U = 2.4 eV on Ni)", "before_relaxation": {"source": "a calculated one from the Alexandria database", "space_group": "Cmmm", "cell": {"a": 6.888, "b": 7.126, "c": 6.621}, "sites": [["Sr", "2a", 0, 0, 0], ["Zn", "2d", 0, 0, 0.5], ["Ni", "4l", 0, 0.5, 0.264], ["F", "4i", 0, 0.3315, 0], ["F", "4j", 0, 0.307, 0.5], ["F", "8o", 0.2102, 0, 0.2828]]}}, "notes_on_the_results": {"notes": ["Through its 6 F, Sr shares edges with 2 Zn, and corners with 8 Ni. Through its 6 F, Zn shares edges with 2 Sr, and corners with 8 Ni. Through its 6 F, Ni shares edges with 2 Ni, and corners with 4 Sr and 4 Zn.", "Occupations of the d shells' natural orbitals, out of 1 for each spin, with U = 2.4 eV on Ni: Ni, majority 1.00 × 5 and minority 1.00 × 3, 0.10, 0.09."]}, "run_times": {"relaxation_and_ground_state": ["The learned potential PET-OMat, first guess at the structure, which DFT may not use (12 atoms): 8 s on 4 vCPUs (AMD EPYC).", "r²SCAN+U single point, 17 runs: from 8 s (12 atoms, 72 k-points, light settings) to 34 s (12 atoms, 256 k-points, spin-polarised) on 4 vCPUs (AMD EPYC), summing to 4.6 min.", "r²SCAN+U single point, 2 runs (24 atoms, 128 k-points, spin-polarised): 22 s each on 16 vCPUs (AMD EPYC).", "r²SCAN+U relaxation (12 atoms, 72 k-points, spin-polarised, 5 steps): 10 s on 16 vCPUs (AMD EPYC).", "r²SCAN+U single point with band energies, 3 runs (24 atoms, 128 k-points, spin-polarised): from 24 s (bands at 25 k-points) to 44 s (bands at 89 k-points) on 16 vCPUs (AMD EPYC), summing to 1.7 min.", "Together these used 60 vCPU-minutes."]}}